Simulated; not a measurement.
{"formula": "C7H12O4", "space_group": "C2", "property": "band gap", "method": {"name": "HSE06, without phonons or spin–orbit coupling, but for the values that name the coupling", "program": "dft", "known_error": "In our tests on crystals of molecules or rare-gas atoms, HSE06's gap was 2 to 4.6 eV narrower than our G₀W₀'s and 3.8 narrower than one measured band gap, though 0.3 above one edge of absorption."}, "notes": ["HSE06's band edges were sought on its k-mesh, at points where the ground state's bands lie at or near their edges, and where its own levels pointed to a narrower gap. So a place that symmetry doesn't fix is usually taken from those bands, and is only rough.", "Coordinates of k are in the reciprocal axes of the conventional cell."], "structure": {"cell": {"a": 15.519, "b": 5.363, "c": 9.408, "beta": 105.7}, "sites": [["C", "4c", 0.0609, 0, 0.341], ["C", "4c", 0.0964, 0.2913, 0.1554], ["C", "4c", 0.1231, 0.4771, 0.7077], ["C", "4c", 0.1334, 0.1561, 0.3022], ["C", "4c", 0.1772, 0.9617, 0.1046], ["C", "4c", 0.1993, 0.6293, 0.6805], ["C", "4c", 0.2087, 0.9948, 0.2718], ["H", "4c", 0.0063, 0.1202, 0.3514], ["H", "4c", 0.0239, 0.313, 0.1269], ["H", "4c", 0.033, 0.8632, 0.2545], ["H", "4c", 0.0601, 0.5754, 0.6609], ["H", "4c", 0.0867, 0.9003, 0.4447], ["H", "4c", 0.1288, 0.4688, 0.1489], ["H", "4c", 0.1192, 0.2952, 0.6546], ["H", "4c", 0.1312, 0.4471, 0.8255], ["H", "4c", 0.1611, 0.2905, 0.3899], ["H", "4c", 0.1888, 0.6591, 0.5622], ["H", "4c", 0.1973, 0.8572, 0.8456], ["H", "4c", 0.2484, 0.642, 0.3022], ["O", "4c", 0.1154, 0.1292, 0.0423], ["O", "4c", 0.2028, 0.8027, 0.0334], ["O", "4c", 0.2028, 0.8714, 0.7445], ["O", "4c", 0.215, 0.7641, 0.3445]], "relaxed_in": "r²SCAN+rVV10", "starting_structure": "a measured one from the Crystallography Open Database"}, "values": {"band_gap_eV": 5.87, "gap_type": "indirect", "valence_top_at": "Γ", "conduction_bottom_at": "zone-boundary point k = (1, 0, 0)", "least_direct_gap_eV": 5.91, "least_direct_gap_at": "near k = (0.69, 0, −0.03)", "band_gap_with_spin_orbit_eV": 5.87}, "ground_state": {"method": "r²SCAN+rVV10", "program": "dft", "energy_above_hull_meV_per_atom": 162, "band_gap_eV": 4.54, "magnetic_order": "none"}, "notes_on_the_results": {"notes": ["Spin–orbit coupling doesn't change the gap in r²SCAN on this structure, and so is taken not to change HSE06's.", "The remaining notes are on the crystal's structure and ground state.", "Its volume ends 5% smaller than in the measured structure from which it began. The calculation leaves out thermal and zero-point expansion."]}, "run_times": {"this_property": ["HSE06 single point with band energies (46 atoms, 16 k-points, bands at 4 k-points): 29 s on 16 vCPUs (AMD EPYC).", "r²SCAN single point, 2 runs (46 atoms): 8 s (30 k-points) and 16 s (120 k-points) on 16 vCPUs (AMD EPYC).", "r²SCAN single point with band energies, 2 runs (46 atoms, 30 k-points): 9 s (bands at 20 k-points) and 12 s (bands at 65 k-points) on 16 vCPUs (AMD EPYC).", "r²SCAN+SOC single point with band energies (46 atoms, 30 k-points, with a search for the band edges over many further k-points): 50 s on 16 vCPUs (AMD EPYC).", "Together these used 33 vCPU-minutes.", "Of these, the runs added for a study of the band edges with spin–orbit coupling (methods run: r²SCAN, r²SCAN+SOC) used 25 vCPU-minutes.", "A calculation may also rest on runs that weren't added for it."]}}